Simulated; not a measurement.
{"formula": "LiAl", "space_group": "Fd-3m", "property": "relaxed structure and ground state", "method": {"name": "r²SCAN+D3", "program": "dft", "in_general": "The crystal is relaxed with density functional theory in a plane-wave PAW code, using r²SCAN+D3, with spin. That is r²SCAN, a meta-GGA functional, with the D3(BJ) correction for dispersion forces. DFT starts from a learned potential's guess (PET-MAD or PET-OMat) where that lies near the starting structure, and from the starting structure too where the guess goes far. A few collinear magnetic orders are tried wherever a moment survives, and the relaxation keeps the starting symmetry unless such an order lowers it. All this is at 0 K, for perfectly ordered crystals, without zero-point energy, spin–orbit coupling or a Hubbard U. D3 adds an attraction between pairs of atoms, whose strength goes by their elements and their numbers of neighbours. It is used with Becke–Johnson damping and without its three-body term. D4 has one, but its pair terms differ too, since they depend on charges and have other fitted numbers. In the binding between layers, chains or molecules, that difference outweighed the triples in about half of 38 crystals that we compared. For some elements the pairs' strength can change abruptly with the number of neighbours, which put steps of up to 75 meV per atom in the energies of their measured crystals as we scaled the cells. Such steps turned up with Cr, Mn, Fe, Co, Ni, Ge, Mo, Tc, Ru, Pd, In, Sn, W, Re, Tl and Pb, though seldom with some of them."}, "structure": {"origin_choice": 2, "cell": {"a": 6.288}, "sites": [["Li", "8a", 0.125, 0.125, 0.125], ["Al", "8b", 0.375, 0.375, 0.375]], "relaxed_in": "r²SCAN+D3", "starting_structure": "a calculated one from the Materials Project", "before_relaxation": {"space_group": "Fd-3m", "origin_choice": 2, "cell": {"a": 6.327}, "sites": [["Li", "8a", 0.125, 0.125, 0.125], ["Al", "8b", 0.375, 0.375, 0.375]]}}, "values": {"volume_Å3_per_atom": 15.54, "density_g_per_cm3": 1.81, "formation_energy_eV_per_atom": -0.202, "band_gap_eV": 0.0, "magnetic_order": "none"}, "notes_on_the_results": {"notes": ["Relaxed LiAl: space group Fd-3m, 4 atoms in the primitive cell, 15.54 Å³ per atom, 1.81 g/cm³", "Neighbours: Li has 4 Li at 2.72 Å and 10 Al (4 at 2.72 and 6 at 3.14 Å). Al has 10 Li (4 at 2.72 and 6 at 3.14 Å) and 4 Al at 2.72 Å.", "Formation energy: −0.202 eV per atom, from bcc Li (space group Im-3m) and fcc Al (space group Fm-3m).", "Magnetism: no moments survive from a start with parallel spins.", "Band gap (r²SCAN+D3): none, as the valence and conduction bands overlap, by at least 0.38 eV. The density of states at the Fermi level, averaged over about 0.1 eV, is 0.16 per eV per atom."]}, "run_times": {"this_calculation": ["r²SCAN+D3 single point, 3 runs (4 atoms): from 6 s (8×8×8 k-mesh, light settings) to 9 s (5×5×5 k-mesh, spin-polarised) on 4 vCPUs (Intel Xeon), summing to 23 s.", "r²SCAN+D3 relaxation, 2 runs (4 atoms): 8 s (9×9×9 k-mesh, 5 steps) and 14 s (15×15×15 k-mesh, 4 steps) on 4 vCPUs (Intel Xeon).", "r²SCAN+D3 single point with band energies, 4 runs (4 atoms, 9×9×9 k-mesh): from 5 s (bands at 22 k-points) to 11 s (bands at 378 k-points) on 4 vCPUs (Intel Xeon), summing to 35 s.", "s-dftd3, D3 dispersion energies at several volumes (4 atoms): 1 s on 4 vCPUs (Intel Xeon).", "Together these used 5.4 vCPU-minutes."]}}